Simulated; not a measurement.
{"formula": "BeGeN2", "space_group": "Pna2_1", "property": "surface energy and band edges", "of": {"face": "(1 1 0)", "termination": "GeN, with GeN at 0.70 Å and BeN at 1.02 Å beneath it as cut"}, "method": {"name": "r²SCAN on a slab, with HSE06 for the band edges that are marked so", "program": "dft", "known_error": "In our tests on ten faces, ionisation energies were on average 0.4 eV off in HSE06 and 0.8 in r²SCAN, and up to 1.1 and 1.7 too low (MgO), and seven faces' affinities 0.3 and 0.4 eV off on average, and up to 0.9 and 1.2; the surface energy is untested."}, "notes": ["The band edges are the crystal's own, and leave out the face's states in the gap.", "The cut breaks 15.8 Ge–N (1.85 to 1.86 Å) and 5.3 Be–N (1.79 Å) bonds per nm², for the two new faces together.", "The slab is bare and stoichiometric. A learned potential (PET-OMat) chose its cut and starting positions, from which r²SCAN relaxed it, with its middle held. A reconstruction may have been missed.", "The remaining notes are on the crystal's structure and ground state.", "The gap in r²SCAN is typically 20 to 30% too narrow, by our tests."], "caution": "Some of these results are doubtful; see the notes after them.", "values": {"surface_energy_J_per_m2": 3.01, "ionisation_energy_eV": 6.52, "electron_affinity_eV": 2.38, "ionisation_energy_hse06_eV": 6.91, "electron_affinity_hse06_eV": 1.88, "gap_at_face_eV": 1.07, "filled_surface_states_above_valence_top_eV": 0.55, "empty_surface_states_below_conduction_bottom_eV": 2.51, "tensile_surface_stress_averaged_over_directions_N_per_m": 1.5, "outer_atoms_move_out_from_slab_middle_A": {"N": 0.38, "Ge": -0.07}}, "structure": {"cell": {"a": 5.144, "b": 5.906, "c": 4.838}, "sites": [["Be", "4a", 0.0803, 0.1251, 0], ["Ge", "4a", 0.09, 0.6246, -0.0002], ["N", "4a", 0.0739, 0.1171, 0.366], ["N", "4a", 0.0892, 0.6326, 0.3856]], "relaxed_in": "r²SCAN", "starting_structure": "a calculated one from the Materials Project", "slab": {"atoms": 80, "thickness_A": 19.4, "surface_cell": {"a": 4.84, "b": 7.83, "gamma": 90.0}}}, "ground_state": {"method": "r²SCAN", "program": "dft", "energy_above_hull_meV_per_atom": 0, "magnetic_order": "none"}, "notes_on_the_results": {"notes": ["Relaxing forms new Ge–N bonds of 1.87 Å in place of severed ones.", "It moves N atoms by up to 1.7 Å, so the values are of a face that has rearranged, and may no longer end as it was cut.", "The face's states suggest that broken Ge–N bonds are left dangling, and a face that rebonds can have a far lower energy and other band edges.", "Another cut of this face, which the learned potential puts about as low or lower, wasn't calculated to the end or failed a check."]}, "run_times": {"this_property": ["The learned potential PET-OMat, first guess at the structure, which DFT may not use (16 atoms): 13 s on 4 vCPUs (AMD EPYC).", "The learned potential PET-OMat, screening and relaxations of candidate slabs, 4 runs (at most 128 atoms): from 49 s (1 face) to 6.7 min (13 faces) on 16 vCPUs, summing to 10 min.", "r²SCAN relaxation in a fixed cell, 6 runs (cell with vacuum): from 14 s (32 atoms, 12 k-points, 6 steps) to 44 s (80 atoms, 12 k-points, 7 steps) on 16 vCPUs (AMD EPYC), summing to 2.6 min.", "r²SCAN single point, 8 runs: from 11 s (16 atoms, 105 k-points) to 39 s (32 atoms, 20 k-points, cell with vacuum) on 4 vCPUs (AMD EPYC), summing to 3.1 min.", "r²SCAN single point, 7 runs: from 16 s (48 atoms, 15 k-points, cell with vacuum) to 4.1 min (80 atoms, 84 k-points, cell with vacuum) on 16 vCPUs (AMD EPYC), summing to 6.6 min.", "r²SCAN single point with band energies, 3 runs (cell with vacuum): from 45 s (48 atoms, 20 k-points, bands at 38 k-points) to 66 s (80 atoms, 15 k-points, bands at 22 k-points) on 16 vCPUs (AMD EPYC), summing to 2.6 min.", "r²SCAN single point with band energies, 2 runs (16 atoms, bands at 1 k-point): 6 s (36 k-points) and 8 s (54 k-points) on 4 vCPUs (AMD EPYC).", "HSE06 single point (16 atoms, 36 k-points): 8 s on 16 vCPUs (AMD EPYC).", "HSE06 single point, 3 runs (cell with vacuum): from 1.7 min (32 atoms, 9 k-points) to 4.8 min (48 atoms, 6 k-points) on 16 vCPUs (AMD EPYC), summing to 8.2 min.", "Together these used 8.4 vCPU-hours.", "These runs were for 4 cuts of its faces together."]}}